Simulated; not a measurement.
{"material": "amorphous Ni₄₅Hf₃₁P₂₄", "nominal_atomic_percent": {"Hf": 31.0, "Ni": 45.0, "P": 24.0}, "how_its_cells_were_made": "The learned potential PET-MAD-S 1.6 cooled 6 melts of about 100 atoms (starting temperature 2200 to 2500 K) at 24 to 27 K/ps, with its pressure corrected to DFT's, to 45% of their starting temperature, and then to 300 K in a few ps. VASP, in r²SCAN at one k-point, without spin, then relaxed each glass's atoms and volume at 0 K. So fast a quench leaves more disorder than a real glass has, and the composition may really crystallise or unmix.", "cell": "Number 2 of 6. One cell's values scatter about the glass's.", "atoms_in_the_cell": {"Hf": 31, "Ni": 45, "P": 24}, "structure": {"method": "A learned potential's quench, relaxed in r²SCAN by VASP.", "cubic_cell_side_angstrom": 11.242, "positions_angstrom": {"Hf": [[0.14, 0.49, 4.96], [9.92, 9.21, 6.36], [6.68, 8.49, 10.11], [1.89, 9.51, 2.86], [3.86, 6.71, 9.47], [4.2, 4.06, 5.44], [7.66, 1.69, 4.98], [4.21, 9.75, 0.73], [11.23, 5.28, 4.32], [8.22, 4.78, 3.77], [3.7, 3.03, 2.37], [6.89, 0.26, 8.22], [5.65, 4.03, 8.73], [10.56, 7.14, 0.1], [6.34, 1.23, 2.09], [2.43, 7.28, 5.13], [11.21, 2.67, 1.9], [3.81, 1.45, 10.08], [4.92, 9.78, 4.02], [3.35, 11.0, 7.41], [1.88, 3.99, 8.83], [10.07, 9.26, 2.77], [6.38, 7.57, 2.35], [10.07, 1.8, 7.78], [0.63, 0.62, 10.12], [8.53, 4.22, 0.26], [5.44, 8.63, 7.02], [0.78, 8.71, 8.98], [8.61, 6.14, 7.09], [8.88, 0.42, 0.35], [2.23, 5.47, 1.06]], "Ni": [[1.47, 1.58, 7.86], [9.29, 6.75, 2.41], [4.87, 7.38, 4.72], [2.23, 7.92, 0.23], [0.2, 8.18, 4.51], [1.81, 6.48, 7.85], [6.32, 0.33, 10.77], [5.49, 2.05, 6.68], [0.4, 2.93, 5.99], [4.63, 5.42, 1.95], [6.26, 3.83, 1.45], [1.33, 9.41, 6.29], [11.12, 6.93, 6.57], [8.24, 6.11, 9.7], [6.82, 4.1, 6.0], [8.54, 8.81, 0.88], [2.66, 10.25, 10.06], [2.66, 1.85, 5.65], [2.16, 0.74, 0.93], [10.73, 5.98, 8.92], [4.17, 4.02, 11.03], [6.23, 6.51, 8.41], [7.52, 10.05, 3.15], [9.46, 8.05, 8.89], [9.58, 10.54, 8.74], [8.36, 2.76, 2.37], [9.13, 4.04, 8.73], [2.7, 5.2, 3.58], [7.38, 9.98, 5.81], [0.8, 7.17, 2.38], [9.41, 0.73, 2.86], [1.99, 1.12, 3.34], [7.89, 2.13, 9.72], [0.74, 9.77, 0.49], [9.26, 3.74, 6.18], [3.52, 7.57, 2.69], [4.8, 1.26, 4.34], [4.04, 6.15, 6.97], [6.07, 3.19, 3.72], [5.99, 5.87, 10.93], [0.09, 4.35, 10.92], [1.88, 4.93, 6.06], [5.9, 5.48, 3.92], [10.0, 2.75, 4.2], [7.31, 7.7, 4.83]], "P": [[0.29, 10.9, 7.63], [2.09, 2.93, 0.14], [2.61, 10.83, 4.98], [9.43, 7.16, 4.7], [0.21, 0.12, 2.08], [4.42, 7.21, 0.65], [1.68, 3.24, 4.15], [6.1, 6.15, 6.13], [6.75, 10.03, 1.12], [2.97, 8.4, 7.56], [10.04, 9.59, 10.66], [11.02, 4.69, 7.17], [9.01, 10.8, 4.64], [7.93, 6.72, 0.54], [4.9, 10.3, 9.49], [5.6, 11.19, 6.0], [6.08, 2.57, 10.92], [10.08, 2.49, 10.35], [10.74, 5.18, 1.76], [3.89, 0.44, 2.37], [7.9, 9.15, 7.89], [3.58, 2.4, 7.66], [1.36, 6.29, 10.03], [7.62, 2.73, 7.51]]}}, "density": {"method": "The volume that VASP's r²SCAN gave after the learned potential's quench.", "known_error": "Against 31 measured amorphous metals it was 3% high on average, and its root-mean-square error in a change was 9%.", "g_per_cm3": 10.4}, "resistivity": {"method": "Calculated by the Kubo–Greenwood formula, in r²SCAN without spin, by our plane-wave PAW DFT code, at 500 eV on a shifted 3×3×3 mesh. The formula's delta function is broadened to a half-width of 0.1 eV at 1/e of its height. The conductivity is averaged over the axes. The structure is VASP's relaxed one, with no thermal motion, so the temperature enters only by the Fermi function. Spin–orbit coupling, localisation beyond the cell, and a real sample's impurities, voids and surfaces are left out.", "known_error": "It narrowly missed our bar on 93 measured amorphous metals with under 40% of Mn, Fe and Co. It was about 10% low on average, and the root-mean-square error of the logarithm was 26% (32% among films), against 53% for one constant. By a split made afterwards, the 71 that are based on transition metals give 21% against 28%, with 83% of clearly different pairs in the right order, where our bar is 85%. All ten that measure over 300 µΩ cm came out at 0.4 to 0.7 of that. Only one of the 93 held nitrogen, and none was a boride or phosphide of an early transition metal.", "cautions": ["Some of these results are doubtful; see the notes after them."], "at_300_k_microohm_cm": 285.0, "at_other_broadenings_microohm_cm": {"0.05 eV": 294.0, "0.2 eV": 263.0, "0.4 eV": 240.0}, "notes_on_the_results": {"cautions": ["In this cell, the program found no broadening at which the conductivity is level at 300 K.", "The ten checked alloys that were calculated at over 200 µΩ cm came out at 0.5 to 1.4 of their measured values, and mostly too low."]}}, "density_of_states": {"method": "Our sums over the same levels, in r²SCAN without spin, by our plane-wave PAW DFT code, each broadened by exp(−x²/s²) with s = 0.15 eV, and counting both spins.", "known_error": "It wasn't checked against measurements. A measured Sommerfeld coefficient is larger than the bare one, by the electrons' coupling to vibrations and spins.", "at_the_fermi_level_per_ev_and_atom": 0.49}, "run_times": ["r²SCAN ground state and Kubo–Greenwood sums in our DFT code (100 atoms): 287 s on 16 vCPUs (AMD EPYC)."]}